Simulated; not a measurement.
{"material": "amorphous SiO₂/largely crystalline HfO₂ with an oxide layer of Po", "family": "dipole layers between amorphous silica and largely crystalline hafnia", "design": {"dopant": "Po", "codopant": null, "share": 50}, "added_cations_1e14_per_cm2": {"Po": 7.26}, "method": "Learned potentials made this structure. NEP89 quenched the two films, and PET-MAD relaxed them, and then, with every mass set to 25 u, melted the middle of the stack at 5000 K, held it at 3200 K for 4.5 ps, cooled it to 1400 K in 9 ps and then to 100 K, and relaxed it. r²SCAN at 500 eV (PAW, Γ point, dipole correction) then relaxed it for up to 12 steps, towards 0.12 eV/Å. Atoms tagged 0 stayed where the potentials put them, and those tagged 2 moved as one body. The undoped stacks' and crystalline oxides' values were calculated beforehand in the DFT code, with the same PAW files. A threshold shift is the vacuum step of a blank, which is the same stack with a layer of HfO₂, less this stack's.", "check_against_measurements": "This method missed its check: for six elements, differences between mean shifts were 0.32 V off, where 0.25 was allowed and predicting no change gives 0.44. That supports a large change's direction, and not its size. The other quantities are unchecked. No measured shift was compared for Po.", "limits": "There is no silicon channel, gate metal or fixed charge, and the layer was put at the interface by hand. The potentials have no explicit long-range electrostatics. PET-MAD's energies favour large dipoles more than r²SCAN's do, so it probably exaggerates differences between layers. The slab's free faces can set its gap. The melt's height is fixed by an assumed volume for each oxide, which the added thickness mostly repeats.", "note": "This is one small glass. Its step scatters from glass to glass by 0.6 to 1.2 V, depending on the layer, so only the mean of many is a prediction. A state's shares are as the DFT code divides it among the atoms, and another division would give other shares.", "zero_of_the_shifts": "The blank only adds HfO₂ to HfO₂, which should shift nothing, yet its vacuum step lies 0.26 ± 0.05 V from that of the stack with no layer, for an unknown cause. So the zero of these shifts is unsure by about that much, and those from the blank were mostly more negative than the measured ones.", "threshold_shift_of_all_cells_V": {"mean": -0.785, "standard_error": 0.059, "cells": 126, "mean_from_the_stack_with_no_layer": -0.517}, "r2SCAN": {"vacuum_step_hafnia_less_silica_eV": -2.851, "slab_gap_eV": 1.458, "highest_filled_state_shares": {"O": 0.96, "Si": 0.04, "Hf": 0.0, "Po": 0.0}, "lowest_empty_state_shares": {"O": 0.47, "Si": 0.0, "Hf": 0.05, "Po": 0.47}, "threshold_shift_V": 1.161, "largest_force_left_eV_per_angstrom": 1.543, "dopants": {"Po": {"effective_coordination_number": 3.98, "oxygen_bond_angstrom": 2.112, "share_of_its_oxygens_on_Si": 0.35, "share_of_its_oxygens_on_Hf": 0.5}}, "Si_O_Si_bridges": 45, "oxygens_on_one_Si": 8, "O_O_bonds": 0}, "structure_from_the_learned_potentials": {"cell_angstrom": [10.5, 10.5, 30.0], "elements": "O O O O O O O O O Si O O Si Si O Si Si Si O O O O O O O Si O O O O O Si O O O O O O O O O O Si Si Si O Si O O O Si O O O Si Si O O Si Si Si O Si O Si Si O O Si O Si Si O Hf O O O O O O O Hf Hf O O O Hf Hf O Hf O O O Hf Hf O Hf O O O Hf O O O O O O Hf O O O O Hf O O Hf O Hf Hf O O O O Hf O Hf O O O O O Hf O Hf Hf O Hf Hf O Hf O Hf O O O O O O O Po Po O O O Po O Po Po O O O Po O Po O O Po O", "tags": "100100010010101110101101110110001101111000110010000000101110111110110000222121121221112121122211111112121211212221111122122112111222221221222122111111111111111111111111", "positions_angstrom": [[2.747, 2.033, 10.721], [7.977, 2.748, 7.11], [0.426, 9.484, 7.692], [3.192, 6.628, 12.34], [2.584, 2.646, 5.982], [4.185, 0.449, 6.443], [9.515, 9.741, 5.505], [1.821, 5.602, 10.272], [2.039, 4.202, 8.009], [7.746, 1.691, 8.305], [6.263, 0.154, 10.747], [6.371, 1.012, 7.848], [2.611, 0.796, 9.692], [0.568, 9.525, 6.066], [3.387, 4.152, 12.068], [5.22, 4.802, 9.797], [9.36, 2.009, 13.002], [9.56, 9.828, 8.48], [9.63, 5.947, 14.33], [1.297, 8.131, 5.568], [8.502, 6.392, 10.282], [3.906, 10.427, 9.943], [8.597, 4.931, 5.868], [8.326, 8.027, 12.263], [7.513, 2.242, 9.8], [3.0, 0.733, 13.768], [0.085, 3.268, 6.48], [0.779, 4.109, 15.285], [5.474, 5.772, 11.096], [8.351, 9.051, 7.724], [9.152, 0.88, 8.31], [5.559, 10.349, 7.101], [3.947, 10.031, 14.357], [8.205, 5.656, 17.34], [2.138, 6.81, 7.744], [1.213, 0.095, 10.274], [9.398, 9.0, 9.898], [8.046, 1.627, 12.194], [2.262, 1.345, 15.14], [9.245, 4.48, 8.452], [2.243, 1.184, 8.135], [7.773, 6.522, 7.819], [4.719, 7.023, 11.823], [2.339, 5.323, 11.801], [9.147, 3.828, 6.944], [1.614, 5.299, 5.686], [4.037, 2.729, 11.524], [8.038, 7.598, 5.483], [1.598, 0.23, 5.733], [6.657, 4.666, 9.079], [1.607, 3.85, 6.49], [4.051, 5.562, 9.002], [10.165, 6.702, 6.848], [6.602, 9.758, 5.962], [6.806, 1.613, 11.133], [1.216, 6.734, 6.409], [1.896, 10.444, 12.902], [1.048, 5.07, 12.751], [5.353, 9.451, 10.001], [2.69, 1.112, 6.565], [0.028, 4.677, 13.922], [10.029, 9.848, 12.16], [8.236, 8.03, 10.54], [4.557, 8.373, 11.01], [0.768, 0.337, 11.802], [8.066, 5.465, 9.0], [4.633, 3.344, 10.023], [5.688, 2.482, 11.895], [8.619, 6.443, 6.447], [5.19, 9.317, 8.333], [2.451, 5.576, 8.757], [8.099, 9.102, 6.112], [5.506, 3.928, 22.7], [4.036, 7.428, 24.087], [2.74, 2.181, 24.462], [6.25, 2.248, 17.053], [5.183, 9.178, 24.513], [6.532, 7.38, 18.948], [6.596, 5.44, 15.195], [8.035, 3.929, 22.51], [5.248, 6.032, 17.138], [6.622, 5.678, 22.991], [1.372, 2.181, 22.987], [1.598, 2.208, 20.875], [6.92, 5.604, 20.813], [1.604, 0.518, 18.889], [1.373, 9.18, 22.985], [8.109, 7.461, 20.344], [10.434, 2.178, 24.514], [3.035, 0.416, 20.367], [9.208, 7.743, 18.473], [2.741, 9.183, 24.46], [2.739, 5.684, 24.461], [4.036, 0.428, 24.09], [8.235, 3.856, 20.405], [9.591, 0.466, 18.843], [2.859, 3.975, 20.329], [6.862, 9.116, 20.829], [1.476, 3.776, 18.803], [4.31, 3.85, 18.794], [5.532, 2.128, 19.115], [2.786, 7.43, 22.503], [5.188, 8.097, 15.696], [5.181, 5.677, 24.513], [4.166, 9.194, 20.651], [7.99, 5.681, 24.466], [6.842, 2.309, 20.819], [5.542, 5.492, 19.068], [0.256, 3.93, 22.701], [3.691, 8.179, 18.471], [0.257, 7.43, 22.7], [10.434, 9.18, 24.513], [9.287, 7.429, 24.093], [9.308, 3.363, 18.394], [1.18, 7.321, 19.1], [6.946, 7.237, 16.714], [6.739, 9.207, 17.198], [0.292, 9.289, 19.068], [4.035, 3.927, 24.091], [8.036, 0.43, 22.508], [9.349, 9.105, 20.585], [7.992, 2.182, 24.468], [8.037, 7.428, 22.508], [0.33, 2.112, 19.28], [1.733, 5.636, 20.938], [6.623, 2.18, 22.993], [4.104, 5.88, 20.325], [4.353, 0.454, 18.661], [3.811, 3.981, 15.491], [2.786, 0.43, 22.504], [5.508, 0.43, 22.701], [9.288, 0.428, 24.091], [0.257, 0.43, 22.697], [1.371, 5.681, 22.987], [2.77, 7.444, 20.373], [5.182, 2.179, 24.517], [6.624, 9.179, 22.99], [8.282, 0.395, 20.423], [5.51, 7.429, 22.7], [9.286, 3.929, 24.094], [7.992, 9.182, 24.466], [5.565, 9.309, 19.15], [2.783, 3.93, 22.506], [10.433, 5.68, 24.515], [9.398, 3.558, 13.505], [5.6, 7.104, 13.22], [9.368, 5.645, 20.064], [6.792, 0.461, 19.138], [3.721, 1.894, 13.016], [4.429, 6.052, 15.082], [5.782, 10.165, 15.423], [9.38, 1.027, 14.32], [0.826, 8.969, 17.091], [1.583, 9.234, 20.774], [7.804, 3.569, 16.831], [6.891, 3.916, 18.809], [2.258, 3.061, 16.237], [7.648, 6.223, 13.44], [7.073, 10.025, 13.889], [4.089, 2.15, 20.595], [6.776, 8.385, 10.054], [2.786, 8.738, 16.671], [7.834, 7.65, 14.926], [9.098, 9.456, 13.913], [9.414, 2.207, 20.734], [0.205, 1.837, 12.106], [10.28, 5.964, 18.241], [2.596, 6.848, 16.024]]}, "structure_after_r2SCAN": {"cell_angstrom": [10.5, 10.5, 30.0], "elements": "O O O O O O O O O Si O O Si Si O Si Si Si O O O O O O O Si O O O O O Si O O O O O O O O O O Si Si Si O Si O O O Si O O O Si Si O O Si Si Si O Si O Si Si O O Si O Si Si O Hf O O O O O O O Hf Hf O O O Hf Hf O Hf O O O Hf Hf O Hf O O O Hf O O O O O O Hf O O O O Hf O O Hf O Hf Hf O O O O Hf O Hf O O O O O Hf O Hf Hf O Hf Hf O Hf O Hf O O O O O O O Po Po O O O Po O Po Po O O O Po O Po O O Po O", "tags": "100100010010101110101101110110001101111000110010000000101110111110110000222121121221112121122211111112121211212221111122122112111222221221222122111111111111111111111111", "positions_angstrom": [[2.642, 2.09, 10.686], [7.977, 2.748, 7.11], [0.426, 9.484, 7.692], [3.23, 6.646, 12.361], [2.584, 2.646, 5.982], [4.185, 0.449, 6.443], [9.515, 9.741, 5.505], [1.804, 5.662, 10.277], [2.039, 4.202, 8.009], [7.746, 1.691, 8.305], [6.302, 0.112, 10.742], [6.371, 1.012, 7.848], [2.574, 0.829, 9.688], [0.568, 9.525, 6.066], [3.356, 4.202, 12.008], [5.211, 4.773, 9.773], [9.263, 2.23, 12.963], [9.56, 9.828, 8.48], [9.56, 6.213, 14.188], [1.297, 8.131, 5.568], [8.488, 6.361, 10.311], [3.898, 10.519, 9.985], [8.597, 4.931, 5.868], [8.419, 8.033, 12.196], [7.471, 2.242, 9.803], [2.557, 1.012, 13.806], [0.085, 3.268, 6.48], [0.518, 4.427, 15.443], [5.481, 5.745, 11.089], [8.351, 9.051, 7.724], [9.152, 0.88, 8.31], [5.559, 10.349, 7.101], [3.437, 10.33, 14.554], [7.655, 5.904, 16.907], [2.138, 6.81, 7.744], [1.132, 0.169, 10.266], [9.421, 8.951, 9.871], [7.893, 1.923, 12.238], [1.782, 1.77, 15.056], [9.245, 4.48, 8.452], [2.243, 1.184, 8.135], [7.773, 6.522, 7.819], [4.732, 7.053, 11.689], [2.306, 5.363, 11.795], [9.147, 3.828, 6.944], [1.614, 5.299, 5.686], [3.928, 2.737, 11.492], [8.038, 7.598, 5.483], [1.598, 0.23, 5.733], [6.657, 4.666, 9.079], [1.607, 3.85, 6.49], [4.051, 5.562, 9.002], [10.165, 6.702, 6.848], [6.602, 9.758, 5.962], [6.724, 1.619, 11.119], [1.216, 6.734, 6.409], [1.478, 10.619, 12.98], [1.06, 5.166, 12.825], [5.317, 9.483, 9.967], [2.69, 1.112, 6.565], [-0.048, 4.886, 13.957], [9.653, 10.227, 11.986], [8.233, 8.021, 10.479], [4.44, 8.355, 10.852], [0.548, 0.56, 11.7], [8.066, 5.465, 9.0], [4.641, 3.324, 10.032], [5.495, 2.28, 11.926], [8.619, 6.443, 6.447], [5.19, 9.317, 8.333], [2.451, 5.576, 8.757], [8.099, 9.102, 6.112], [4.838, 4.32, 22.25], [3.369, 7.821, 23.638], [2.073, 2.574, 24.013], [5.298, 2.677, 16.538], [4.515, 9.57, 24.063], [5.889, 7.818, 18.598], [6.272, 4.93, 14.662], [7.368, 4.322, 22.06], [5.076, 6.346, 16.659], [5.955, 6.07, 22.541], [0.704, 2.573, 22.538], [0.936, 2.586, 20.432], [6.242, 5.972, 20.353], [0.95, 0.874, 18.404], [0.706, 9.572, 22.536], [7.496, 7.869, 19.933], [9.766, 2.57, 24.064], [2.342, 0.816, 19.915], [8.44, 8.069, 17.862], [2.074, 9.575, 24.01], [2.072, 6.076, 24.012], [3.368, 0.82, 23.64], [7.617, 4.238, 19.945], [8.926, 0.895, 18.36], [2.243, 4.372, 19.88], [6.232, 9.54, 20.422], [1.02, 4.027, 18.281], [3.685, 4.298, 18.316], [4.882, 2.524, 18.668], [2.118, 7.822, 22.053], [4.975, 8.512, 15.428], [4.513, 6.07, 24.063], [3.503, 9.62, 20.247], [7.323, 6.073, 24.017], [6.179, 2.74, 20.383], [4.95, 5.886, 18.676], [-0.412, 4.323, 22.251], [3.172, 8.395, 18.079], [-0.411, 7.823, 22.25], [9.767, 9.572, 24.063], [8.619, 7.822, 23.643], [8.889, 4.046, 18.298], [0.488, 7.737, 18.621], [6.694, 7.79, 16.564], [6.422, 9.812, 16.873], [-0.337, 9.676, 18.497], [3.367, 4.32, 23.641], [7.369, 0.822, 22.059], [8.728, 9.48, 20.042], [7.325, 2.574, 24.018], [7.37, 7.821, 22.059], [-0.343, 2.512, 18.863], [1.042, 6.002, 20.449], [5.956, 2.572, 22.543], [3.44, 6.252, 19.883], [3.683, 0.807, 18.218], [3.362, 4.488, 14.968], [2.118, 0.822, 22.054], [4.84, 0.822, 22.251], [8.621, 0.82, 23.642], [-0.41, 0.822, 22.247], [0.704, 6.074, 22.537], [2.065, 7.802, 19.907], [4.515, 2.571, 24.068], [5.956, 9.572, 22.54], [7.647, 0.784, 19.982], [4.842, 7.821, 22.25], [8.618, 4.321, 23.645], [7.324, 9.574, 24.016], [4.887, 9.711, 18.816], [2.116, 4.322, 22.057], [9.766, 6.072, 24.066], [9.325, 3.765, 13.53], [5.642, 7.289, 13.046], [8.697, 6.154, 19.742], [6.112, 0.886, 18.758], [3.473, 1.999, 13.026], [4.143, 6.353, 14.728], [5.576, 10.487, 15.069], [9.33, 1.204, 14.26], [0.25, 9.306, 16.525], [0.923, 9.628, 20.288], [6.933, 3.943, 16.185], [6.25, 4.24, 18.356], [2.199, 3.408, 16.182], [7.64, 6.387, 13.228], [7.084, 10.159, 13.724], [3.424, 2.56, 20.108], [6.737, 8.335, 10.106], [2.343, 9.043, 16.263], [7.586, 7.688, 14.79], [9.062, 9.708, 13.785], [8.744, 2.536, 20.351], [0.063, 2.093, 11.99], [9.579, 6.144, 17.833], [2.309, 7.203, 15.51]]}, "run_times": ["melt and quench of 2 cells with the learned potential PET-MAD, 64 runs (168 atoms): 2,073 to 5,626 s each on 4 vCPUs (AMD EPYC, Intel Xeon).", "r²SCAN relaxation, 128 runs (168 atoms): 518 to 2,267 s each on 16 vCPUs (AMD EPYC, Intel Xeon).", "HSE06 single point, 4 runs (168 atoms): 678 to 897 s each on 16 vCPUs (AMD EPYC)."]}